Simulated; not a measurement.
{"formula": "PdV2O6", "space_group": "C2/c", "property": "refractive index and optical absorption", "method": {"name": "r²SCAN by independent particles, moved to HSE06's gap, without excitons, local fields, phonons or spin–orbit coupling", "program": "dft", "known_error": "In our tests on 54 crystals with direct gaps over 1.2 eV, it missed the refractive index measured below the gap by 3% on average, while Abbe numbers were about a quarter too high, and absorption near the edge was often only half the measured."}, "notes": ["The onsets share the error of HSE06's gap. We have no test on such crystals, and in our tests on nine compounds of Pd, Pt or Ir without moments, none an oxide, fluoride or chloride, HSE06 missed the measured gap by 0.3 eV on average, either way."], "caution": "Some of these results are doubtful; see the notes after them.", "values": {"refractive_index_at_long_wavelengths": 2.37, "electronic_permittivity": 5.62, "refractive_index_at_589_nm": 2.58, "refractive_index_at_589_nm_by_polarisation": {"perpendicular to the ab plane": 2.26, "along b": 2.67, "along a": 2.8}, "birefringence_at_long_wavelengths": 0.408, "birefringence_at_589_nm": 0.536, "abbe_number": null, "onset_of_direct_absorption_at_1_per_μm_eV": 2.57, "onset_above_band_gap_eV": 0.57, "onset_of_direct_absorption_at_10_per_μm_eV": 2.93, "direct_absorption_at_589_nm_per_μm": 0.013, "efficiency_of_an_ideal_solar_cell_0.5_μm_thick_by_direct_absorption_percent": 10.6}, "structure": {"cell": {"a": 10.116, "b": 8.434, "c": 5.916, "beta": 96.75}, "sites": [["Pd", "4e", 0, 0.0607, 0.25], ["V", "8f", 0.1991, 0.4038, 0.2287], ["O", "8f", 0.1351, 0.1081, 0.7385], ["O", "8f", 0.1426, 0.2191, 0.2374], ["O", "8f", 0.1453, 0.4905, 0.9598]], "relaxed_in": "r²SCAN", "starting_structure": "a calculated one from the Alexandria database"}, "ground_state": {"method": "r²SCAN", "program": "dft", "energy_above_hull_meV_per_atom": 19, "magnetic_order": "none"}, "notes_on_the_results": {"notes": ["Every transition is moved up by 1.21 eV, which makes the least direct gap 2.01 eV, as in HSE06. That is also its band gap.", "The transition across r²SCAN's least direct gap, at Γ, is forbidden or nearly so: its Kane energy 2|p|²/m is under 0.01 eV. The first transition at that point whose mean Kane energy is 1 eV or more lies 2.53 eV higher.", "Direct absorption that is under 1 per μm, but can still matter in a thick piece, begins at the least direct gap of 2.01 eV.", "Some polarisation reaches 1 per μm at 2.47 eV, and at 2.87 eV all of them do, a spread of 0.40 eV. The first polarisation lies nearly perpendicular to the bc plane and the last along c, 81° apart.", "Up to 9 eV, the mean ε₂, smoothed, has peaks of 3.8 at 3.3 eV, 7.7 at 4.5 eV, 6.2 at 5.6 eV and 5.9 at 6.9 eV.", "Light of 589 nm lies above the direct gap, so the index there is the real part of a complex one, which we haven't tested and which can change fast with the wavelength. The mean index rises by 0.2492 from 656 to 486 nm, for an Abbe number of 6.4, which doesn't count, since the crystal absorbs at or near those wavelengths.", "Sunlight (AM1.5G) offers 14.5 mA/cm² above the band gap of 2.01 eV, of which a film 500 nm thick on a mirror, with no reflection at its front, absorbs 6.9. With only the radiative loss of a perfect absorber with that gap, a film's efficiency would be 10.6%. That is as uncertain as the absorption near the edge.", "The shift exceeds the gap that it corrects, so the strength of the absorption near the edge is uncertain.", "The remaining notes are on the crystal's structure and ground state.", "Learned potentials relaxed some other structures of this formula and put them higher, and DFT didn't calculate them, so one may still be lower.", "In our tests on compounds of Rh, Ir, Pd, Pt or Au with oxygen or a halogen, so narrow a gap in r²SCAN was typically 45 to 65% narrower than HSE06's, which may itself be too wide."]}, "run_times": {"this_property": ["HSE06 single point with band energies (18 atoms, 75 k-points, bands at 5 k-points): 55 s on 16 vCPUs (AMD EPYC).", "r²SCAN single point with independent-particle optics, 2 runs (18 atoms, 147 k-points): 18 s (1 k-point for the optics, 54 empty bands) and 4.5 min (84 empty bands) on 16 vCPUs (AMD EPYC).", "Together these used 91 vCPU-minutes."]}}